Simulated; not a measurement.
{"property": "core-level binding energies and their shifts (XPS)", "surface": "amorphous SiO₂ with 4.1 OH per nm²", "species": "acetone (acetone), adsorbed whole. No atom of it is within bonding distance of the surface. It accepts 2 hydrogen bonds.", "structure_from": "r²SCAN+rVV10 in our DFT code relaxed it, after a search with a learned potential. It's the lowest structure found in which the adsorbate stays whole, but the search also met a lower product of a reaction. In that functional it lies at -1.17 eV from the clean slab and the free adsorbate.", "series": ["Core levels after adsorption of aldehydes and ketones on amorphous SiO₂ with 4.1 OH per nm², changing the groups on the carbonyl", "Core levels after adsorption of acetone on hydroxylated amorphous oxides, changing the oxide", "Core levels after adsorption of acetone on hydroxylated SiO₂, changing its form and face", "Core levels after adsorption of acetone on the metals, nitrides and oxides that meet in selective deposition, changing the surface", "Core levels after adsorption of acetone on amorphous SiO₂, changing how the surface is ended"], "slab": "The slab was cut from a glass that the learned potential PET-MAD-S 1.6 quenched from the melt, and that r²SCAN+rVV10 relaxed to zero stress. Its lower part is held, and the cut bonds there are capped with H or OH. That potential chose which silanols to condense, and annealed the top, and r²SCAN+rVV10 then chose among several forms. Here its cell has 61 O, 29 Si, 18 H and 3 C in all, on 1.45 nm², which makes 0.69 of the added species per nm². This is one patch of 1.5 nm² of one glass, whose sites differ from each other and from other patches'. It has strained small rings, and hollows about 5 Å deep. The clean face is metastable, as a rearranged form of a slab of 101 atoms lies about 1.6 eV lower in r²SCAN+rVV10.", "definition": "A binding energy is the energy that takes one electron out of that atom's core shell, with the other electrons relaxed and the nuclei held, as in the main line of an X-ray photoelectron spectrum (XPS). It counts from the clean face's vacuum level, with the substrate's own lines held where they are on the clean face, as spectra are aligned in practice. A measured spectrum counts from the sample's Fermi level, and so lies several eV lower, so it's the distances between the lines here, the substrate's included, that compare with one. A shift is this line less the other, so that a positive one is a higher binding energy. Its initial-state part is the change in the depth of the shell's Kohn–Sham level without a hole, and its final-state part is the rest, which is negative where the hole is better screened. Satellites, multiplets and vibrations are left out.", "method": "Plane-wave PAW DFT in VASP 6.6.1, in r²SCAN, HSE06 and PBEsol, all on that one structure, with a cutoff of 450 eV, real-space projectors, Gaussian smearing of 0.05 eV, the Γ point, and the Coulomb kernel cut off across the vacuum. The PAW files are O, Si_GW, H and C. Each energy is the difference of two self-consistent total energies, with and without the hole (ΔSCF). The hole is spherical and has no spin, and the rest of the core is frozen. The runs have no spin. The electron leaves the slab. Our own classical correction turns the thin slab, with a hole in every cell, into a thick solid with one hole. It treats the hole as a charge in a layered dielectric (after Komsa and Pasquarello, Phys. Rev. Lett. 110, 095505, 2013), whose permittivity is the slab's own answer to a field in r²SCAN. With a hole the bands' fillings are held, with few or no empty bands, so VASP's warnings of too few bands and of their order are expected. The energy is minimised until a step gains under 3 meV, or for at most 16 steps (twice, if those still gain over 30), in PBEsol from the ground state's orbitals, and then in each other functional from the last one's. That aims at the state which grows out of the ground state, though where the hole pulls an empty level down, electrons can drift into it. Charges are Bader's, from critic2, and count the hole's own. They're only a rough guide to a shift, since a hole makes its atom's basin swell, and the border between two atoms of one element moves easily. So a species' gain of Bader electrons overstates what the hole draws from the slab, most of all where its atom is bonded to the surface. A bond here is a distance within about 0.4 Å of the sum of two covalent radii.", "scale": "The calculation gives only differences, so each functional is made to match one measured line of each element, which no shift depends on: O 1s at 539.9 eV in H2O gas (as given by Ozaki et al., 2016); C 1s at 290.84 eV in CH4 gas (as given by Wang and Chong, 2025); Si 2p3/2 at 107.1 eV in SiH4 gas (our estimate from the 107.3 eV that Ozaki et al., 2016 give for Si 2p, which we take for the doublet's centre).", "known_errors": "Our lab check was on OH, water and small molecules on oxides, half of them on TiO₂. r²SCAN missed 14 measured shifts between two lines of one element in one sample by 0.30 eV on average, or 11% of their mean size (HSE06 by 0.31 eV and PBEsol by 0.29 eV), and by 1.1 at most, and had the right sign in 14 of the 14 of 0.2 eV or more. It missed 4 distances between lines of unlike elements by 0.34 eV on average, or 0.16% (HSE06 by 0.26 eV and PBEsol by 0.53 eV), and by 0.5 at most. That met our own marks. It had no case like this one, with such a species on this sort of substrate, so these values' errors may be larger. On the molecules by which we chose the PAW files, r²SCAN's shifts differed on average from those of all-electron PySCF, whose whole core relaxes, by 0.03 eV for O (2%; 8 molecules; 0.05 eV in the final-state part alone), 0.05 eV for C (1%; 10 molecules; 0.03 eV in the final-state part alone) and 0.18 eV for Si (7%; 6 molecules; 0.11 eV in the final-state part alone). In tests on a few insulators and semiconductors, a line moved by 0.03 eV on average and 0.16 at most with the holes twice as far apart, at the same coverage (21 holes, in PBEsol); by 0.03 eV on average and 0.10 at most with a thicker slab (9 holes, in PBEsol); by 0.01 eV on average and 0.08 at most with a finer k-mesh (15 holes, in PBEsol); by 0.03 eV on average and 0.13 at most with a cutoff of 600 eV and exact projectors (9 holes, in r²SCAN). Between our thin slabs of one compound, the distance of the substrate's own lines from each other varies by up to about 0.4 eV (0.7 in SrTiO₃). No shift of a surface species from a free molecule was checked against measurements, and such a one also has the error of the face's vacuum level. The lines are for this coverage, and include the field of the species in the other cells. In three PBEsol tests outside metals, a quarter of the coverage moved a line by 0.14 to 0.37 eV, or 14 to 27% of the species' change to the vacuum level. A line also depends on its structure: bonds 0.02 Å shorter moved one molecule's Hf 4f by 0.22 eV.", "substrate": {"about": "Its own lines are of a hole on one atom near the clean slab's middle, which is only 5 Å under its outermost atoms, moved by their initial-state shifts to the mean of that element's atoms there.", "binding_energy_eV": {"Si 2p3/2": {"r²SCAN": 108.86, "HSE06": 108.91, "PBEsol": 108.59}, "O 1s": {"r²SCAN": 538.2, "HSE06": 538.17, "PBEsol": 538.16}}, "standard_deviation_of_those_atoms'_levels_in_r²SCAN_eV": {"Si": 0.18, "O": 0.16}, "electronic_permittivity_in_the_slab's_middle_in_r²SCAN": 2.3, "change_of_the_vacuum_level_from_the_clean_face's_in_r²SCAN_eV": 0.07}, "lines": [{"line": "O 1s", "atom": "O1", "which_is": "O in acetone (which has no bond to the surface), bonded to C", "atoms_like_it_with_itself": 1, "bond_lengths_ang": {"C": [1.23]}, "hydrogen_bonds": ["accepted from O, 1.83 Å from the H", "accepted from O, 1.71 Å from the H"], "height_over_the_clean_face's_outermost_heavy_atom_ang": -0.4, "binding_energy_eV": {"r²SCAN": 538.54, "HSE06": 538.53, "PBEsol": 538.6}, "shifts": [{"from": "the substrate's own line", "eV": {"r²SCAN": 0.33, "HSE06": 0.36, "PBEsol": 0.44}, "initial-state_part_in_r²SCAN_eV": 0.43, "final-state_part_in_r²SCAN_eV": -0.1}, {"from": "free acetone's O bonded to C", "eV": {"r²SCAN": 0.76, "HSE06": 0.74, "PBEsol": 0.72}, "initial-state_part_in_r²SCAN_eV": 1.76, "final-state_part_in_r²SCAN_eV": -1.0}], "in_r²SCAN": {"bader_charge_without_and_with_the_hole_e": [-1.2, -0.69], "species'_gain_of_bader_electrons_with_the_hole": 0.1, "correction_for_the_hole's_images_already_included_eV": 2.3}}, {"line": "C 1s", "atom": "C2", "which_is": "C in acetone (which has no bond to the surface), bonded to O and 2 C", "atoms_like_it_with_itself": 1, "bond_lengths_ang": {"O": [1.23], "C": [1.49, 1.49]}, "height_over_the_clean_face's_outermost_heavy_atom_ang": -0.4, "doubt": "Its energy was slow to settle, probably as electrons drifted into a level that the hole pulls down. So every functional's value may include some or all of that transfer, and a measured line may be split, or lie higher. ", "binding_energy_eV": {"r²SCAN": 294.24, "HSE06": 294.43, "PBEsol": 294.15}, "shifts": [{"from": "free acetone's C bonded to O and 2 C", "eV": {"r²SCAN": 0.54, "HSE06": 0.59, "PBEsol": 0.45}, "initial-state_part_in_r²SCAN_eV": 1.47, "final-state_part_in_r²SCAN_eV": -0.93}], "in_r²SCAN": {"bader_charge_without_and_with_the_hole_e": [0.94, -0.08], "species'_gain_of_bader_electrons_with_the_hole": 0.11, "correction_for_the_hole's_images_already_included_eV": 2.3}}, {"line": "C 1s", "atom": "C3", "which_is": "C in acetone (which has no bond to the surface), bonded to 3 H and C", "atoms_like_it_with_itself": 2, "bond_lengths_ang": {"H": [1.09, 1.09, 1.09], "C": [1.49]}, "height_over_the_clean_face's_outermost_heavy_atom_ang": -0.4, "binding_energy_eV": {"r²SCAN": 291.05, "HSE06": 291.07, "PBEsol": 290.99}, "shifts": [{"from": "free acetone's C bonded to 3 H and C", "eV": {"r²SCAN": -0.08, "HSE06": -0.1, "PBEsol": -0.14}, "initial-state_part_in_r²SCAN_eV": 0.71, "final-state_part_in_r²SCAN_eV": -0.79}], "in_r²SCAN": {"bader_charge_without_and_with_the_hole_e": [-0.03, -1.13], "species'_gain_of_bader_electrons_with_the_hole": 0.07, "range_of_the_like_atoms'_initial-state_shifts_from_this_one_eV": [0.0, 0.1], "correction_for_the_hole's_images_already_included_eV": 2.3}}], "agreement_of_the_functionals": {"shifts_whose_sign_they_agree_on": 3, "shifts_whose_sign_they_disagree_on": 0, "other_shifts_within_0.1_eV_of_zero_in_one_or_more": 1, "their_mean_span": "0.09 eV, or 20% of the shifts' mean size"}, "clean_face's_top_atoms'_binding_energies_in_r²SCAN_eV": ["O bonded to H and Si, 0.0 Å deep: 537.80", "O bonded to H and Si, 0.4 Å deep: 538.92", "O bonded to 2 Si, 2.8 Å deep: 538.15"], "structure": {"about": "In Å, with z along the outward normal. The atoms with lines are numbered, and the rest of the species and the slab's nearest atoms follow.", "cell_ang": [[12.048, 0.0, 0.0], [-0.184, 12.041, 0.0], [0.0, 0.0, 21.0]], "atoms": ["O1 0.00 0.00 0.00", "C2 1.23 -0.03 -0.01", "C3 1.97 -1.32 -0.06", "C 2.03 1.23 0.02", "H 2.69 -1.31 -0.89", "H 2.57 -1.43 0.85", "H 1.29 -2.16 -0.16", "H 2.83 1.16 0.77", "H 1.41 2.10 0.21", "H 2.54 1.35 -0.94", "H -1.02 1.37 0.01", "H -1.02 -1.52 0.03", "O -1.71 2.08 0.01", "O 0.91 1.36 -3.16", "O -1.50 -2.36 -0.07", "O 2.16 -3.64 -2.55", "O 1.18 3.97 -2.11", "O 5.46 -2.48 -0.86", "O 1.16 -1.30 -3.58", "O -0.62 4.52 -0.38", "Si 0.39 2.91 -3.08", "O -2.12 -1.36 -2.42", "O 3.97 -4.56 -0.88", "Si -1.63 3.36 -0.96", "Si 1.22 -2.94 -3.67"]}, "run_times": ["the ground state of a slab in VASP, in PBEsol and then r²SCAN and then HSE06, with its answer to a field (111 atoms): 895 s on 16 vCPUs (Intel Xeon).", "a core hole of a slab in VASP, in PBEsol and then r²SCAN and then HSE06, 3 runs (111 atoms): 392 to 532 s each on 16 vCPUs (AMD EPYC, Intel Xeon)."]}